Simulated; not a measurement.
{"formula": "Ba2Pd5Pt5", "space_group": "Pmmm", "property": "Bader charges", "method": {"name": "r²SCAN, with Bader's analysis of the density", "program": "our DFT code", "known_error": "In our tests on over 100 crystals, our DFT code's and VASP's mean charges of an element differed by 0.01 e in the median, and by about 0.3 e at most, in perchlorates, where our DFT code's match a calculation with all the electrons."}, "notes": ["Sites are numbered by element in the order of the structure's list, and are given only where an element's atoms differ by 0.05 e or more.", "A Bader charge is not an oxidation state: in a salt it's usually smaller, and in an alloy it also counts how the atoms share the space.", "Our own script averages the atoms' charges, and gives any maximum of the density on a bond between two like atoms of a non-metal or metalloid to those atoms.", "Electrons between the atoms, as in an electride, count as an atom's unless the density has a maximum there.", "The values leave out spin–orbit coupling."], "structure": {"cell": {"a": 4.392, "b": 5.488, "c": 9.557}, "sites": [["Ba", "1a", 0, 0, 0], ["Ba", "1g", 0, 0.5, 0.5], ["Pd", "1d", 0.5, 0, 0.5], ["Pd", "2q", 0, 0, 0.3312], ["Pd", "2r", 0, 0.5, 0.1671], ["Pt", "1f", 0.5, 0.5, 0], ["Pt", "4v", 0.5, 0.2487, 0.2474]], "relaxed_in": "r²SCAN", "starting_structure": "a calculated one from the Alexandria database"}, "values": {"mean_charges_e": {"Ba": 1.34, "Pd": -0.13, "Pt": -0.41}, "charges_of_unlike_sites_e": {"Pd1": -0.18, "Pd2": -0.14, "Pd3": -0.09}, "mean_basin_volumes_Å3": {"Ba": 22.6, "Pd": 16.9, "Pt": 20.2}}, "ground_state": {"method": "r²SCAN", "program": "our DFT code", "energy_above_hull_meV_per_atom": 1, "magnetic_order": "none"}, "run_times": {"this_property": ["Our DFT code, r²SCAN single point with Bader charges (12 atoms, 392 k-points): 15 s on 16 vCPUs (AMD EPYC)."]}}